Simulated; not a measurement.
{"formula": "SrHo2CuO5", "space_group": "Pnma", "property": "band gap", "method": {"name": "HSE06, without phonons or spin–orbit coupling", "program": "our DFT code", "known_error": "In our tests on nine magnetic oxides of copper, HSE06's gap was always wider than the measured one, by 1.4 eV on average."}, "notes": ["Whether the gap is direct is judged in the zone of the magnetic cell, which is twice as large as the crystal's primitive cell and folds its bands.", "Real 4f levels can lie within the gap, and absorb light below it.", "Excitations within a partly filled d shell can absorb light far below this gap.", "The remaining notes are on the crystal's structure and ground state.", "Ho is calculated as trivalent, with its 4f electrons held in the core, so their moment and levels are left out. Its PAW file is pslibrary's, regenerated with an added f projector that was set by agreement with VASP.", "r²SCAN can choose the wrong magnetic order, or give one to a crystal that really has none."], "structure": {"cell": {"a": 11.938, "b": 5.574, "c": 7.05}, "sites": [["Sr", "4c", 0.0888, 0.25, 0.0789], ["Ho", "4c", 0.2126, 0.25, 0.615], ["Ho", "4c", 0.4264, 0.25, 0.8955], ["Cu", "4c", 0.3377, 0.25, 0.2816], ["O", "4c", 0.4045, 0.25, 0.5746], ["O", "8d", 0.0665, 0.5075, 0.6665], ["O", "8d", 0.2245, 0.0056, 0.351]], "relaxed_in": "r²SCAN", "starting_structure": "a measured one from the Crystallography Open Database"}, "values": {"band_gap_eV": 3.85, "gap_type": "direct", "least_direct_gap_eV": 3.85, "sizes_of_the_largest_moments_within_atomic_spheres_μB": {"Cu": 0.71}}, "ground_state": {"method": "r²SCAN", "program": "our DFT code", "energy_above_hull_meV_per_atom": 28, "band_gap_eV": 1.64, "magnetic_order_without_4f_moments": "antiferromagnetic"}, "run_times": {"this_property": ["Our DFT code, HSE06 single point with band energies (72 atoms, 4 k-points, bands at 6 k-points, spin-polarised): 23 min on 32 vCPUs (AMD EPYC)."]}}